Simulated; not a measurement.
{"formula": "SrCaFeNbO6", "space_group": "F-43m", "property": "magnetic ordering temperature, exchange couplings and magnons", "method": {"name": "r²SCAN linear response, with a classical Monte Carlo", "program": "The DFT code and UppASD 6.0.2", "known_error": "On insulators it came within a fifth of the measured ordering temperature for 10 of 16 in our first test, but within a quarter for only 3 of 11 in a second, where it gave 0.5 to 5 times the measured one."}, "notes": ["The spins are turned slightly, with all the electrons free to relax, and the energy is mapped on E = −Σ J e·e over pairs of unit vectors, so a positive J favours parallel spins.", "The magnons are from linear spin-wave theory without anisotropy.", "The response is on a k-mesh of 108 points, with 212 empty bands and a smearing of 0.05 eV.", "The response leaves out the U with which the crystal was relaxed.", "The Curie–Weiss temperature is much rougher than an ordering temperature, and can have the wrong sign where couplings compete.", "A coupling's neighbours are the number of such pairs that an atom of its first site has, on average.", "With the same couplings, quantum spins S would have mean-field and Curie–Weiss temperatures (S + 1)/S times as large as these classical ones.", "For Cr, Mn, Fe and Ni, r²SCAN's couplings are about 1.1 to 1.7 times too strong (judging by Alaei et al., arXiv:2504.15764). Classical spins order too low, which partly hides that in the temperature.", "The remaining notes are on the crystal's structure and ground state.", "In our tests on oxides, the gap in r²SCAN with a U missed measured ones by 0.5 eV on average, and was about as often too wide as too narrow.", "r²SCAN+U can choose the wrong magnetic order, or give one to a crystal that really has none."], "caution": "Some of these results are doubtful; see the notes after them.", "values": {"neel_temperature_K": 70, "mean_field_temperature_K": 98, "curie_weiss_temperature_K": -174, "model_keeps_the_order": true, "magnon_bandwidth_meV": 14, "fastest_magnon_speed_km_per_s": 9.9, "slowest_magnon_speed_km_per_s": 7.5, "mean_spins_with_what_they_induce_μB": {"Fe": 4.94}, "chief_couplings": [{"pair": "Fe–Fe", "distance_Å": 5.59, "neighbours": 12, "spins": "half opposed", "J_meV": -1.64}, {"pair": "Fe–Fe", "distance_Å": 7.91, "neighbours": 6, "spins": "opposed", "J_meV": -4.39}]}, "structure": {"cell": {"a": 7.909}, "sites": [["Sr", "4a", 0, 0, 0], ["Ca", "4b", 0.5, 0.5, 0.5], ["Fe", "4c", 0.25, 0.25, 0.25], ["Nb", "4d", 0.75, 0.75, 0.75], ["O", "24g", 0.5013, 0.25, 0.25]], "relaxed_in": "r²SCAN+U (U = 2.5 eV on Fe)", "starting_structure": "a calculated one from the Materials Project"}, "ground_state": {"method": "r²SCAN+U", "program": "dft", "energy_above_hull_meV_per_atom": 59, "magnetic_order": "antiferromagnetic"}, "notes_on_the_results": {"notes": ["In this calculation it is an insulator.", "All of one atom's couplings add up to: Fe +25.4 meV. In such a sum each counts as positive where it favours this order. The model fades them out between 7 and 14 Å, and each sum is of the faded ones, though the chief couplings are given whole. In the model, parallel spins lie 35 meV per spin above this order, with the structure held.", "In the model this order is stable against every small turn, so no spiral, canting or other order lies lower.", "In our tests this response put near neighbours' couplings up to about 4 meV too far in favour of the order that it started from. With couplings as weak as these, that can decide whether the order is stable, and raise its temperature and its magnons' energies and speeds."]}, "run_times": {"this_property": ["r²SCAN single point (20 atoms, 64 k-points, spin-polarised, light settings): 16 s on 4 vCPUs (AMD EPYC).", "r²SCAN single point with exchange couplings (20 atoms, 108 k-points, spin-polarised): 2.7 min on 16 vCPUs (AMD EPYC).", "UppASD, classical Heisenberg Monte Carlo temperature scan with the model's ground state and spin waves (2 spins and 86 couplings per cell, supercells of some thousands of spins): 36 s on 16 vCPUs (AMD EPYC).", "Together these used 53 vCPU-minutes."]}}